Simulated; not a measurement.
{"formula": "Na4IrO4", "space_group": "I4/m", "property": "orbital make-up of the electronic states", "method": {"name": "r²SCAN, with Löwdin's projections of the states", "program": "our DFT code", "known_error": "In our tests on 61 crystals, our DFT code and VASP agreed within 0.05 eV on a centre and 1 point on a share nine times in ten, but another choice of orbitals often changes a share by 10 to 60% of itself, and typically moves a centre by 0.1 eV, or by 0.3 for an early metal's d and 0.7 for a metal's p."}, "notes": ["Our DFT code projects the states on free atoms' orbitals, made orthogonal by Löwdin's method, and our own script averages over energy, so counts and shares are approximate.", "A shell's centre is the mean energy of the middle 80% of its filled states, over all its element's atoms, and its marks are the means around their 10% and 90% points. Its count includes its share of the bonds, so a formally empty shell has one too.", "What a shell has below the lowest energy that is counted, as in the 2s bands of N, O and F, is left out, so its count can be short.", "Energies are from the valence-band top, and states are counted down to −12 eV. A shell may have gaps between its marks, so its centre is a mean and needn't be a level. Weight in a distant band can pull a mark far out, and the centre too.", "The shares of the highest filled and the lowest empty state are means over any states that are degenerate with them. Those within 0.3 eV can differ, since a flatter band nearby can outweigh that state.", "The rest of the states lies in shells that aren't named, such as most elements' outer s, or in no orbital, as between the atoms. Most metals' empty p shells aren't projected on, so their neighbours' counts and shares take in part of that weight.", "These states are calculated without spin–orbit coupling, which would split Ir 5d.", "The remaining notes are on the crystal's structure and ground state.", "With spin–orbit coupling a gap in r²SCAN is usually too narrow, so it needn't be nearer the real one than the gap without.", "The magnetic orders were compared without spin–orbit coupling, which is strong on Ir, and can change which is lowest.", "r²SCAN can choose the wrong magnetic order, or give one to a crystal that really has none."], "caution": "The crystal's structure or ground state is in some doubt; see the notes after the results.", "structure": {"cell": {"a": 7.105, "c": 4.703}, "sites": [["Na", "8h", 0.1966, 0.4085, 0], ["Ir", "2a", 0, 0, 0], ["O", "8h", 0.0846, 0.7441, 0]], "relaxed_in": "r²SCAN", "starting_structure": "a calculated one from the Materials Project"}, "values": {"filled_shells": {"Ir 5d": {"electrons_per_atom": 6.7, "centre_eV": -3.9, "lower_mark_eV": -6.1, "upper_mark_eV": -0.5}, "O 2p": {"electrons_per_atom": 5.1, "centre_eV": -3.03, "lower_mark_eV": -5.6, "upper_mark_eV": -1.1}}, "shares_within_0.3_eV_of_the_valence_band_top_percent": {"O 2p": 52, "Ir 5d": 43, "the rest": 5}, "shares_within_0.3_eV_of_the_conduction_band_bottom_percent": {"Ir 5d": 52, "O 2p": 45, "the rest": 3}, "shares_of_the_highest_filled_state_percent": {"O 2p": 56, "Ir 5d": 41, "the rest": 3}, "shares_of_the_lowest_empty_state_percent": {"Ir 5d": 54, "O 2p": 41, "the rest": 4}}, "ground_state": {"method": "r²SCAN", "program": "our DFT code", "energy_above_hull_meV_per_atom": 0, "magnetic_order": "antiferromagnetic"}, "notes_on_the_results": {"notes": ["The remaining notes are on the crystal's structure and ground state.", "Learned potentials relaxed some other structures of this formula and put them higher, and DFT didn't calculate them, so one may still be lower.", "Without a U, the gap in r²SCAN of a compound with moments on an open d shell can be several times too narrow."]}, "run_times": {"this_property": ["Our DFT code, r²SCAN single point with density of states (18 atoms, 96 k-points, 768-point k-mesh for the density of states, spin-polarised): 18 s on 16 vCPUs (AMD EPYC)."]}}